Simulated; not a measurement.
{"formula": "Ti6In2N", "space_group": "I4/mmm", "property": "magnetic moments under pressure", "method": {"name": "r²SCAN, from cells of slightly less and more volume with the shape and atoms relaxed, at 0 K", "program": "dft", "known_error": "In our tests of r²SCAN on three strongly magnetic metals, the net moment's fall with pressure was within 12% of the measured one in two of them, but three times too small in YFe₂, and in 29 crystals whose d ln m/d ln V was 1 or more, another meta-GGA found no magnetic order in half, and typically differed by a factor of two in the rest."}, "notes": ["The remaining notes are on the crystal's structure and ground state.", "r²SCAN can give a metal moments that are too large, or that the real one lacks, and can choose the wrong order."], "structure": {"cell": {"a": 6.122, "c": 7.752}, "sites": [["Ti", "4e", 0, 0, 0.2731], ["Ti", "8h", 0.2452, 0.2452, 0], ["In", "4d", 0, 0.5, 0.25], ["N", "2a", 0, 0, 0]], "relaxed_in": "r²SCAN", "starting_structure": "a calculated one from the Alexandria database"}, "values": {"log_moment_slope_with_log_volume": 0.91, "hydrostatic_bulk_modulus_GPa": 134}, "ground_state": {"method": "r²SCAN", "program": "dft", "energy_above_hull_meV_per_atom": 38, "magnetic_order": "ferromagnetic"}, "notes_on_the_results": {"notes": ["With 2% less and more volume (steps of 0.02 in ln V), and the shape and atoms relaxed, in the same magnetic order, the pressure changes by +2.80 and −2.57 GPa, which is a bulk modulus of 134 GPa. Each 1% of volume changes a by 0.35% and c by 0.30%.", "The integral of the spin density's size, which is 0.34 μB per atom, changes by −1.64% when squeezed and by +1.98% when stretched, so d ln m/d ln V is 0.91. The net moment changes by −0.021 and +0.024 μB per formula unit.", "The remaining notes are on the crystal's structure and ground state.", "The crystal's relaxation began in space group Fm-3m with 9 atoms in the primitive cell, and didn't keep that symmetry.", "The crystal lies 38 meV per atom above another structure of this formula, one built by analogy with a form of Ti₆In₂O, in space group P-3m1."]}, "run_times": {"this_property": ["r²SCAN relaxation in a fixed cell, 5 runs (18 atoms, 288 k-points, spin-polarised): from 29 s (1 step) to 43 s (3 steps) on 16 vCPUs (AMD EPYC), summing to 3.2 min."]}}